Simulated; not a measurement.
{"material": "amorphous SiO₂/largely crystalline HfO₂ with an oxide layer of V, at 10.9×10¹⁴ cations/cm²", "family": "thinner and thicker dipole layers between amorphous silica and largely crystalline hafnia", "design": {"dopant": "V", "codopant": null, "share": 50, "cations": 12}, "added_cations_1e14_per_cm2": {"V": 10.88}, "method": "Learned potentials made this structure. NEP89 quenched the two films, and PET-MAD relaxed them, and then, with every mass set to 25 u, melted the middle of the stack at 5000 K, held it at 3200 K for 4.5 ps, cooled it to 1400 K in 9 ps and then to 100 K, and relaxed it. r²SCAN at 500 eV (PAW, Γ point, dipole correction) then relaxed it for up to 12 steps, towards 0.12 eV/Å. Atoms tagged 0 stayed where the potentials put them, and those tagged 2 moved as one body. The undoped stacks' and crystalline oxides' values were calculated beforehand in the DFT code, with the same PAW files. A threshold shift is the vacuum step of a blank, which is the same stack with a layer of HfO₂, less this stack's. Each film's order is measured by the strongest Bragg peak of its outermost 12 cations, which is 1 in a perfect crystal. With only that many atoms, even a glass has a sizeable peak by chance. They are mostly atoms that are held during the melt, so either film can be less ordered nearer the layer. A cell counts only if a chain of bonds to oxygen joins the silica to the hafnia. By our own rule, a bond is within 1.25 times the sum of two covalent radii, or 3.1 Å for Ag, Cd, Hg, Tl, Pb, Bi and Po. This test wasn't applied to the blank's cells, or to those of the check against measurements. The blank's layer has as many cations as this one. What HSE06 adds to the blank is taken from a blank with eight.", "check_against_measurements": "At this dose the method failed its check. With La, Al and Y, mean shifts from the blank were 0.37 V off, where predicting no shift gives 0.29, though the three came out in the measured order. From the stack with no layer, which wasn't the check's zero, they were 0.20 V off. The measured values were interpolated or scaled from other doses, and the other elements and quantities are unchecked at this one. No measured shift was compared for V.", "limits": "There is no silicon channel, gate metal or fixed charge, and the layer was put at the interface by hand. The potentials have no explicit long-range electrostatics. PET-MAD's energies favour large dipoles more than r²SCAN's do, so it probably exaggerates differences between layers. The slab's free faces can set its gap. The melt's height is fixed by an assumed volume for each oxide, which the added thickness mostly repeats.", "zero_of_the_shifts": "The blank only adds HfO₂ to HfO₂, which should shift nothing, yet its vacuum step lies 0.41 ± 0.05 V from that of the stack with no layer, for an unknown cause. So the zero of these shifts is unsure by about that much, and those from the blank were mostly more negative than the measured ones.", "threshold_shift_of_all_cells_V": {"mean": -0.652, "standard_error": 0.079, "cells": 111, "mean_from_the_stack_with_no_layer": -0.259}, "r2SCAN": {"vacuum_step_hafnia_less_silica_eV": -0.758, "slab_gap_eV": 1.816, "highest_filled_state_shares": {"Si": 0.0, "O": 0.95, "Hf": 0.05, "V": 0.0}, "lowest_empty_state_shares": {"Si": 0.0, "O": 0.23, "Hf": 0.03, "V": 0.74}, "threshold_shift_V": -0.591, "largest_force_left_eV_per_angstrom": 0.571, "dopants": {"V": {"effective_coordination_number": 3.9, "oxygen_bond_angstrom": 1.725, "share_of_its_oxygens_on_Si": 0.18, "share_of_its_oxygens_on_Hf": 0.57}}, "strongest_Bragg_peak_of_the_outermost": {"Hf": 1.0, "Si": 0.47}, "fewest_bonds_to_cut_to_part_the_films": 5, "Si_O_Si_bridges": 44, "oxygens_on_one_Si": 8, "O_O_bonds": 0}, "structure_from_the_learned_potentials": {"cell_angstrom": [10.5, 10.5, 32.0], "elements": "Si O Si Si Si O O O O Si O O Si O O O O O Si O O Si O O Si Si O Si O Si O O O O Si O O Si O Si O O O Si Si O Si Si Si O Si O O O Si O O O O O O O O Si O O O O O Si O O O Hf Hf Hf Hf Hf Hf O Hf O Hf O O O O O Hf Hf O O O O Hf O O O Hf O O O O O Hf O O O O Hf Hf Hf Hf O O O O O O O O Hf O Hf O O O Hf O O O O Hf O O O O Hf O Hf O O Hf O O O O O O O O O O V O V V O V V O O O O O O O O V O O O O V O O V V O O V O V V O O", "tags": "111101100011101111100011001001100010010001111001001111000110010000110111121221211111212122211222211112121211212212112211112112211122112222221222111111111111111111111111111111111111111111", "positions_angstrom": [[9.287, 8.06, 11.854], [9.115, 9.492, 12.553], [5.533, 8.855, 11.167], [2.267, 7.239, 9.57], [8.864, 7.868, 6.468], [10.098, 2.4, 12.16], [1.422, 5.991, 10.231], [5.533, 2.681, 6.806], [7.373, 4.471, 6.166], [2.384, 2.802, 9.022], [2.555, 6.438, 12.563], [9.28, 3.974, 10.35], [5.303, 4.621, 11.875], [10.433, 10.126, 8.697], [4.531, 9.891, 10.441], [9.127, 1.398, 9.928], [8.986, 8.204, 10.289], [3.38, 1.777, 9.817], [7.777, 7.511, 9.472], [9.747, 3.645, 5.517], [7.304, 3.575, 8.61], [9.928, 2.061, 5.897], [5.917, 5.648, 12.997], [0.192, 7.363, 12.122], [4.35, 5.27, 8.926], [6.373, 3.944, 7.316], [2.419, 8.328, 10.758], [0.784, 9.171, 7.685], [3.167, 4.187, 8.807], [10.12, 3.67, 13.158], [5.134, 1.081, 18.868], [6.188, 0.344, 5.787], [8.029, 0.079, 7.632], [1.421, 7.861, 8.37], [10.065, 2.577, 10.557], [2.064, 2.247, 7.558], [4.922, 0.519, 8.14], [6.287, 1.938, 11.983], [10.311, 8.581, 6.548], [8.949, 4.845, 6.299], [3.718, 6.763, 9.005], [0.578, 4.742, 12.462], [6.566, 9.525, 12.196], [8.468, 4.584, 9.131], [4.665, 0.81, 9.703], [1.906, 10.106, 7.001], [2.13, 1.106, 6.425], [7.753, 10.246, 13.01], [5.07, 1.144, 6.64], [5.334, 5.141, 7.657], [2.984, 7.986, 12.261], [4.593, 7.964, 12.127], [5.922, 1.482, 10.473], [7.767, 5.916, 9.683], [7.746, 10.481, 6.027], [3.649, 1.097, 5.841], [9.071, 6.394, 5.794], [5.085, 5.113, 10.368], [6.495, 3.525, 11.85], [9.815, 1.931, 7.526], [0.899, 1.515, 5.426], [5.463, 8.935, 22.706], [9.45, 4.824, 7.856], [9.256, 0.728, 8.465], [8.181, 7.773, 7.954], [7.981, 8.925, 5.587], [3.924, 3.984, 12.456], [7.654, 1.288, 12.531], [8.751, 1.072, 5.31], [1.159, 6.079, 11.836], [6.359, 8.07, 10.005], [1.022, 2.78, 9.892], [9.736, 6.038, 20.729], [7.174, 9.11, 26.261], [5.497, 7.324, 21.306], [8.924, 6.526, 25.162], [5.421, 1.274, 25.16], [3.995, 4.656, 22.647], [5.422, 6.523, 25.163], [3.284, 9.525, 18.405], [7.151, 1.49, 19.12], [9.147, 6.41, 23.02], [1.966, 2.277, 21.384], [3.402, 0.474, 20.898], [1.92, 10.405, 26.631], [1.17, 0.352, 18.285], [0.177, 5.117, 24.683], [1.8, 6.353, 22.864], [0.173, 9.112, 26.262], [1.922, 6.524, 25.167], [0.169, 10.366, 24.678], [1.948, 1.066, 23.032], [7.343, 3.064, 17.649], [3.67, 10.362, 24.676], [0.173, 3.86, 26.264], [7.173, 2.387, 24.872], [1.92, 2.711, 26.687], [5.126, 6.338, 23.017], [9.1, 6.972, 16.568], [5.446, 9.085, 19.953], [1.597, 6.652, 20.237], [8.924, 7.961, 26.689], [0.286, 3.201, 14.537], [5.422, 10.402, 26.632], [7.234, 4.914, 18.996], [0.173, 7.643, 24.872], [7.551, 10.194, 14.608], [8.768, 1.026, 23.056], [8.92, 10.403, 26.636], [3.708, 9.962, 22.649], [8.924, 1.275, 25.162], [3.673, 9.11, 26.26], [7.218, 9.979, 22.604], [1.922, 7.964, 26.69], [5.654, 0.981, 23.038], [9.012, 8.986, 22.953], [7.174, 10.36, 24.676], [3.672, 7.636, 24.874], [8.904, 3.66, 22.555], [3.479, 8.206, 21.333], [0.184, 8.362, 21.394], [7.216, 2.564, 22.255], [0.172, 2.394, 24.869], [0.137, 10.148, 22.633], [2.045, 3.747, 22.763], [7.173, 7.637, 24.873], [8.919, 5.152, 26.634], [0.521, 5.198, 19.078], [6.654, 5.943, 20.509], [0.436, 0.842, 20.961], [5.422, 2.71, 26.686], [3.668, 5.11, 24.68], [10.482, 4.72, 22.422], [5.56, 3.59, 22.691], [7.17, 5.111, 24.678], [3.671, 2.387, 24.873], [5.42, 5.152, 26.636], [3.671, 3.859, 26.264], [8.924, 2.711, 26.689], [1.92, 1.276, 25.158], [0.044, 9.973, 14.635], [5.423, 7.962, 26.687], [7.172, 3.858, 26.262], [1.922, 5.154, 26.643], [9.47, 9.547, 19.415], [1.878, 9.074, 22.9], [2.288, 8.9, 13.376], [9.191, 1.639, 18.813], [7.527, 8.132, 21.327], [4.052, 5.706, 20.779], [10.468, 7.324, 14.893], [1.465, 1.147, 15.983], [1.916, 8.806, 16.157], [8.337, 0.006, 16.172], [8.671, 4.402, 13.407], [9.031, 3.214, 17.187], [3.881, 4.515, 19.506], [7.273, 0.721, 20.989], [10.315, 0.404, 19.3], [2.461, 10.237, 16.925], [3.768, 0.265, 16.188], [9.017, 4.476, 16.171], [7.669, 6.398, 17.78], [2.404, 1.795, 12.887], [5.109, 1.679, 13.105], [7.188, 0.268, 17.329], [0.728, 3.408, 17.224], [2.513, 4.784, 18.591], [1.872, 7.549, 21.615], [3.046, 3.144, 15.143], [0.68, 3.733, 20.69], [5.225, 4.514, 18.522], [0.095, 6.501, 17.705], [4.339, 10.252, 19.521], [9.008, 9.001, 16.664], [9.141, 1.569, 16.209], [0.969, 8.676, 14.628], [7.6, 5.798, 13.482], [9.235, 4.269, 18.724], [8.165, 6.997, 12.395], [1.41, 2.773, 15.793], [3.629, 3.162, 20.581], [3.604, 2.583, 13.502], [9.092, 7.454, 21.664], [7.675, 6.478, 14.953], [7.088, 3.145, 20.299]]}, "structure_after_r2SCAN": {"cell_angstrom": [10.5, 10.5, 32.0], "elements": "Si O Si Si Si O O O O Si O O Si O O O O O Si O O Si O O Si Si O Si O Si O O O O Si O O Si O Si O O O Si Si O Si Si Si O Si O O O Si O O O O O O O O Si O O O O O Si O O O Hf Hf Hf Hf Hf Hf O Hf O Hf O O O O O Hf Hf O O O O Hf O O O Hf O O O O O Hf O O O O Hf Hf Hf Hf O O O O O O O O Hf O Hf O O O Hf O O O O Hf O O O O Hf O Hf O O Hf O O O O O O O O O O V O V V O V V O O O O O O O O V O O O O V O O V V O O V O V V O O", "tags": "111101100011101111100011001001100010010001111001001111000110010000110111121221211111212122211222211112121211212212112211112112211122112222221222111111111111111111111111111111111111111111", "positions_angstrom": [[9.388, 8.024, 11.895], [9.184, 9.468, 12.554], [5.63, 8.883, 11.22], [2.275, 7.251, 9.581], [8.864, 7.868, 6.468], [10.159, 2.365, 12.14], [1.433, 6.007, 10.25], [5.533, 2.681, 6.806], [7.373, 4.471, 6.166], [2.384, 2.802, 9.022], [2.658, 6.402, 12.541], [9.291, 3.967, 10.348], [5.413, 4.634, 11.864], [10.433, 10.126, 8.697], [4.613, 9.92, 10.501], [9.12, 1.396, 9.924], [9.128, 8.115, 10.308], [3.407, 1.784, 9.812], [7.865, 7.512, 9.495], [9.747, 3.645, 5.517], [7.304, 3.575, 8.61], [9.928, 2.061, 5.897], [6.046, 5.606, 13.036], [0.282, 7.325, 12.222], [4.35, 5.27, 8.926], [6.373, 3.944, 7.316], [2.465, 8.323, 10.784], [0.784, 9.171, 7.685], [3.167, 4.187, 8.807], [10.247, 3.601, 13.17], [5.698, 0.901, 19.088], [6.188, 0.344, 5.787], [8.029, 0.079, 7.632], [1.421, 7.861, 8.37], [10.072, 2.567, 10.549], [2.064, 2.247, 7.558], [4.922, 0.519, 8.14], [6.394, 1.937, 11.93], [10.311, 8.581, 6.548], [8.949, 4.845, 6.299], [3.718, 6.763, 9.005], [0.699, 4.692, 12.476], [6.609, 9.517, 12.328], [8.473, 4.579, 9.135], [4.7, 0.822, 9.709], [1.906, 10.106, 7.001], [2.13, 1.106, 6.425], [7.853, 10.252, 13.063], [5.07, 1.144, 6.64], [5.334, 5.141, 7.657], [3.089, 7.952, 12.264], [4.69, 7.906, 12.081], [5.992, 1.497, 10.42], [7.781, 5.918, 9.687], [7.746, 10.481, 6.027], [3.649, 1.097, 5.841], [9.071, 6.394, 5.794], [5.121, 5.136, 10.364], [6.596, 3.527, 11.792], [9.815, 1.931, 7.526], [0.899, 1.515, 5.426], [6.049, 8.815, 22.872], [9.45, 4.824, 7.856], [9.256, 0.728, 8.465], [8.181, 7.773, 7.954], [7.981, 8.925, 5.587], [4.034, 3.979, 12.431], [7.741, 1.269, 12.504], [8.751, 1.072, 5.31], [1.234, 6.05, 11.869], [6.498, 8.16, 10.052], [1.025, 2.774, 9.879], [10.332, 5.91, 20.989], [7.79, 8.963, 26.468], [6.062, 7.17, 21.488], [9.54, 6.379, 25.369], [6.038, 1.127, 25.366], [4.584, 4.526, 22.847], [6.038, 6.376, 25.37], [3.716, 9.454, 18.578], [7.712, 1.327, 19.306], [9.735, 6.254, 23.255], [2.533, 2.168, 21.556], [3.998, 0.295, 21.111], [2.537, 10.258, 26.837], [2.146, 1.005, 18.5], [0.793, 4.97, 24.889], [2.355, 6.213, 23.018], [0.789, 8.966, 26.468], [2.538, 6.377, 25.373], [0.786, 10.22, 24.884], [2.513, 0.921, 23.212], [7.843, 2.908, 17.843], [4.287, 10.215, 24.882], [0.789, 3.714, 26.47], [7.79, 2.24, 25.078], [2.536, 2.564, 26.894], [5.734, 6.196, 23.204], [9.486, 6.784, 16.683], [5.936, 8.861, 20.07], [2.153, 6.646, 20.36], [9.54, 7.815, 26.895], [0.436, 3.059, 14.507], [6.038, 10.256, 26.839], [7.703, 4.75, 19.144], [0.79, 7.496, 25.078], [7.799, 10.254, 14.676], [9.415, 0.854, 23.236], [9.537, 10.256, 26.843], [4.244, 9.783, 22.855], [9.54, 1.128, 25.368], [4.289, 8.963, 26.467], [7.799, 9.839, 22.815], [2.539, 7.817, 26.897], [6.352, 0.874, 23.23], [9.604, 8.815, 23.216], [7.791, 10.213, 24.883], [4.288, 7.49, 25.081], [9.484, 3.503, 22.763], [4.042, 8.047, 21.585], [0.695, 8.317, 21.525], [7.79, 2.416, 22.433], [0.788, 2.248, 25.075], [0.694, 10.069, 22.823], [2.653, 3.602, 22.948], [7.79, 7.49, 25.079], [9.536, 5.006, 26.84], [0.973, 5.19, 19.333], [7.205, 5.808, 20.66], [1.032, 0.701, 21.094], [6.039, 2.564, 26.892], [4.285, 4.963, 24.887], [11.047, 4.579, 22.644], [6.134, 3.448, 22.851], [7.786, 4.964, 24.884], [4.288, 2.241, 25.079], [6.037, 5.005, 26.842], [4.288, 3.712, 26.47], [9.54, 2.564, 26.896], [2.536, 1.129, 25.364], [0.24, 9.845, 14.724], [6.039, 7.815, 26.893], [7.789, 3.712, 26.468], [2.539, 5.007, 26.849], [10.937, 9.431, 19.003], [2.411, 8.923, 23.091], [2.498, 8.84, 13.454], [9.747, 1.366, 18.937], [8.136, 7.991, 21.502], [4.576, 5.56, 20.972], [10.924, 7.226, 15.093], [1.794, 0.983, 15.964], [2.279, 8.978, 16.296], [8.691, -0.098, 16.228], [8.804, 4.347, 13.442], [9.505, 3.128, 17.297], [4.333, 4.397, 19.675], [7.903, 0.52, 21.147], [11.193, 0.473, 19.316], [2.935, 10.365, 17.153], [4.234, 0.412, 16.456], [9.38, 4.407, 16.292], [8.06, 6.22, 17.893], [2.504, 1.784, 12.816], [5.209, 1.652, 13.032], [7.61, 0.174, 17.446], [1.081, 3.244, 17.149], [2.925, 4.66, 18.794], [2.412, 7.439, 21.806], [3.25, 3.066, 15.082], [1.23, 3.618, 20.89], [5.678, 4.406, 18.689], [0.454, 6.374, 17.881], [4.856, 10.077, 19.685], [9.242, 8.83, 16.681], [9.53, 1.466, 16.328], [1.306, 8.659, 14.83], [7.743, 5.745, 13.542], [9.754, 4.115, 18.861], [8.272, 6.952, 12.439], [1.637, 2.595, 15.706], [4.177, 3.002, 20.702], [3.727, 2.556, 13.428], [9.686, 7.375, 21.951], [7.925, 6.394, 15.015], [7.633, 2.974, 20.472]]}, "notes_on_the_results": {"note": "This is one small cell. Its step scatters from cell to cell by 0.6 to 1.2 V, depending on the layer, so only the mean of many is a prediction. A state's shares are as the DFT code divides it among the atoms, and another division would give other shares. In 27 of the 111 cells in the mean, cutting 3 bonds or fewer would part the two films. The other 84 have a mean shift of −0.61 ± 0.08 V."}, "run_times": ["melt and quench of 2 cells with the learned potential PET-MAD, 64 runs (186 atoms): 2,496 to 8,073 s each on 4 vCPUs (AMD EPYC, Intel Xeon).", "r²SCAN relaxation, 127 runs (186 atoms): 136 to 1,476 s each on 16 vCPUs (AMD EPYC, Intel Xeon).", "HSE06 single point, 4 runs (186 atoms): 783 to 1,793 s each on 16 vCPUs (AMD EPYC, Intel Xeon)."]}